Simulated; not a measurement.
{"formula": "Rb2Sn2BiSb", "space_group": "P3m1", "property": "refractive index and optical absorption", "method": {"name": "r²SCAN+rVV10 by independent particles, moved to HSE06's gap, without excitons, local fields, phonons or spin–orbit coupling", "program": "dft", "known_error": "In our test on PbTe, whose gap spin–orbit coupling nearly closes, this method falsely made it a solar cell of 28% efficiency."}, "notes": ["If p, d or f levels of Bi and Sb form a band edge, spin–orbit coupling mixes them, which can shrink the spread between polarisations.", "Coordinates of k are in the reciprocal axes of the conventional cell.", "The remaining notes are on the crystal's structure and ground state.", "The ground state's two gaps alone don't show whether spin–orbit coupling has inverted the bands.", "Without spin–orbit coupling, the gap in r²SCAN+rVV10 of a compound of Pb, Bi or Po can be far wider than the real one, as it is in PbTe and Bi₂Te₃.", "With spin–orbit coupling a gap in r²SCAN+rVV10 is usually too narrow, unless the bands are inverted, so it needn't be nearer the real one than the gap without."], "caution": "Some of these results are doubtful; see the notes after them.", "structure": {"cell": {"a": 4.472, "c": 13.551}, "sites": [["Rb", "1a", 0, 0, 0], ["Rb", "1b", "1/3", "2/3", 0.4949], ["Sn", "1c", "2/3", "1/3", 0.2937], ["Sn", "1c", "2/3", "1/3", 0.7987], ["Bi", "1a", 0, 0, 0.6897], ["Sb", "1b", "1/3", "2/3", 0.1913]], "relaxed_in": "r²SCAN+rVV10", "starting_structure": "a calculated one from the Open Quantum Materials Database"}, "values": {"refractive_index_at_long_wavelengths": 3.48, "electronic_permittivity": 12.1, "refractive_index_at_589_nm": 3.91, "refractive_index_at_589_nm_by_polarisation": {"across c": 4.33, "along c": 2.92}, "birefringence_at_long_wavelengths": 0.455, "birefringence_at_589_nm": 1.416, "abbe_number": null, "onset_of_direct_absorption_at_1_per_μm_eV": 0.44, "onset_above_band_gap_eV": 0.09, "onset_of_direct_absorption_at_10_per_μm_eV": 1.67, "direct_absorption_at_589_nm_per_μm": 31, "efficiency_of_an_ideal_solar_cell_0.5_μm_thick_by_direct_absorption_percent": 6.6}, "ground_state": {"method": "r²SCAN+rVV10", "program": "dft", "energy_above_hull_meV_per_atom": 1, "magnetic_order": "none"}, "notes_on_the_results": {"notes": ["Spin–orbit coupling takes much of HSE06's gap, so this spectrum, which lacks it, may be far from the real one.", "Every transition is moved up by 0.07 eV, which makes the least direct gap 0.43 eV, as in HSE06. The band gap in HSE06 is 0.35 eV, and without phonons nothing is absorbed between the two.", "The transition across r²SCAN+rVV10's least direct gap, at a point near k = (0.02, 0, 0), is allowed: its Kane energy 2|p|²/m is 2.06 eV, as a mean over polarisations (0.96 across c and 4.3 along c).", "Some polarisation reaches 1 per μm at 0.43 eV, and at 0.77 eV all of them do, a spread of 0.34 eV. By axis, it is first reached at 0.77 eV across c and 0.43 eV along c.", "Up to 7 eV, the mean ε₂, smoothed by 0.1 eV, has peaks of 18 at 3.2 eV and 2.7 at 6.7 eV.", "Light of 589 nm lies above the direct gap, so the index there is the real part of a complex one, which we haven't tested and which can change fast with the wavelength. The mean index doesn't rise from 656 nm to 486, where it is 4.21 and 3.77, so it has no Abbe number.", "Sunlight (AM1.5G) offers 67.7 mA/cm² above the band gap of 0.35 eV, of which a film 500 nm thick on a mirror, with no reflection at its front, absorbs 62.2 by direct transitions. With only the radiative loss of a perfect absorber with that gap, a film's efficiency would be 6.6%.", "Spin–orbit coupling, which is left out, narrows the least direct gap by 0.31 eV, and may move the onsets by as much. A solar cell's efficiency could be far from this one.", "Spin–orbit coupling may invert these bands, which would make this spectrum's edge false.", "The onsets share the error of HSE06's gap. In our tests on 27 semiconductors to which it gave under 1 eV, HSE06 missed the measured gap by 0.2 eV on average."]}, "run_times": {"this_property": ["HSE06 single point with band energies, 2 runs (6 atoms, 72 k-points): 16 s (bands at 4 k-points) and 53 s (bands at 2 k-points) on 16 vCPUs.", "r²SCAN+rVV10 single point with independent-particle optics (6 atoms, 192 k-points, 78 bands, k·p interpolation between the k-points): 51 s on 4 vCPUs (Intel Xeon).", "r²SCAN+rVV10 single point with independent-particle optics (6 atoms, 192 k-points, 1 k-point for the optics, 9 empty bands): 44 s on 4 vCPUs (Intel Xeon).", "Together these used 25 vCPU-minutes."]}}